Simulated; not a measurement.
{"formula": "LiCuMnO4", "space_group": "Imma", "property": "magnetic ordering temperature, exchange couplings and magnons", "method": {"name": "r²SCAN linear response, with a classical Monte Carlo", "program": "The DFT code and UppASD 6.0.2"}, "notes": ["These values belong to the calculated collinear order, which may well not be the real one, and another order would have others.", "The spins are turned slightly, with all the electrons free to relax, and the energy is mapped on E = −Σ J e·e over pairs of unit vectors, so a positive J favours parallel spins.", "The response leaves out the U with which the crystal was relaxed.", "The model leaves out anisotropy, which can hold a collinear order against a small gain.", "The Curie–Weiss temperature is much rougher than an ordering temperature, and can have the wrong sign where couplings compete.", "A coupling's neighbours are the number of such pairs that an atom of its first site has, on average.", "An element's sites are numbered as they come in the structure.", "The remaining notes are on the crystal's structure and ground state.", "In our tests on ten oxides and oxychlorides of divalent Cu, the gap in r²SCAN with a U missed measured ones by 0.4 eV on average, and was from 1.0 too narrow to 0.4 too wide.", "r²SCAN+U can choose the wrong magnetic order, or give one to a crystal that really has none.", "Where Cu is beyond divalent, the gap and the moments can be false: r²SCAN with a U gave both to LaCuO₃, whose films are paramagnetic metals (Wang et al., arXiv:2504.07369, 2025)."], "caution": "Some of these results are doubtful; see the notes after them.", "values": {"curie_temperature_K": null, "mean_field_temperature_K": null, "curie_weiss_temperature_K": -141, "model_keeps_the_order": false, "magnon_bandwidth_meV": null, "mean_spins_with_what_they_induce_μB": {"Cu": 1.93, "Mn": 2.93}, "chief_couplings": [{"pair": "Mn–Mn", "distance_Å": 2.86, "neighbours": 2, "spins": "parallel", "J_meV": 5.8}, {"pair": "Mn–Mn", "distance_Å": 5.72, "neighbours": 2, "spins": "parallel", "J_meV": -1.6}, {"pair": "Mn–Mn", "distance_Å": 5.78, "neighbours": 4, "spins": "parallel", "J_meV": 1.2}, {"pair": "Mn–Mn", "distance_Å": 5.78, "neighbours": 4, "spins": "parallel", "J_meV": -0.1}, {"pair": "Cu–Mn", "distance_Å": 2.89, "neighbours": 4, "spins": "opposed", "J_meV": -12.1}, {"pair": "Cu–Cu", "distance_Å": 2.9, "neighbours": 2, "spins": "parallel", "J_meV": 20.9}, {"pair": "Cu–Cu", "distance_Å": 5.78, "neighbours": 4, "spins": "parallel", "J_meV": -6.7}, {"pair": "Cu–Cu", "distance_Å": 5.78, "neighbours": 4, "spins": "parallel", "J_meV": -1.0}, {"pair": "Cu–Cu", "distance_Å": 5.8, "neighbours": 2, "spins": "parallel", "J_meV": -2.3}]}, "structure": {"cell": {"a": 5.724, "b": 5.805, "c": 8.201}, "sites": [["Li", "4e", 0, 0.25, 0.6211], ["Cu", "4a", 0, 0, 0], ["Mn", "4c", 0.25, 0.25, 0.25], ["O", "8h", 0, 0.0312, 0.2434], ["O", "8i", 0.2316, 0.25, 0.0204]], "relaxed_in": "r²SCAN+U (U = 3 eV on Cu and 1.7 eV on Mn)", "starting_structure": "a calculated one from the Materials Project"}, "ground_state": {"method": "r²SCAN+U", "program": "dft", "energy_above_hull_meV_per_atom": 22, "magnetic_order": "ferrimagnetic"}, "notes_on_the_results": {"notes": ["In this calculation it is an insulator. The moments on O1 (0.11 μB) and O2 (0.27 μB) count as induced, and not as spins. Induced moments are by Hirshfeld's partitioning.", "All of one atom's couplings add up to: Cu +54.8, Mn +60.9 meV. In such a sum each counts as positive where it favours this order. The model fades them out between 7 and 14 Å, and each sum is of the faded ones, though the chief couplings are given whole. In the model, parallel spins lie 50 meV per spin above this order, with the structure held.", "Cooled in UppASD, the model ends in a spiral or canted state, 0.61 meV per spin below this order. That gain is 2.1% of the cooled state's energy. In that state the Cu–Mn pairs at 2.89 Å that are opposed in this order have a mean cosine of −0.82, and the Cu–Cu pairs at 5.78 Å that are parallel in this order have a mean cosine of +0.36.", "In a classical Monte Carlo (UppASD) the cooled state orders at 81 K, against 256 K in mean field. Since that state isn't the collinear order that was calculated, neither of its temperatures is given as a value. Couplings from small turns may not hold so far from the calculated order, so they suggest only that turning some spins would lower it. In a ferrimagnet the Curie–Weiss temperature describes only the susceptibility far above the transition, and says little about the transition itself.", "The response is on a k-mesh of 192 points, with a smearing of 0.05 eV.", "With the same couplings, quantum spins that all had one S would have mean-field and Curie–Weiss temperatures (S + 1)/S times as large as these classical ones. But the model's moments differ in size, and if the real spins do too, no such factor holds.", "For Cr, Mn, Fe and Ni, r²SCAN's couplings are usually too strong (judging by Alaei et al., arXiv:2504.15764). Classical spins order too low, which partly hides that in the temperature.", "On Cu, r²SCAN's magnons are probably too high, as Sr₂CuO₂Cl₂'s are by nearly half."]}, "run_times": {"this_property": ["r²SCAN single point (14 atoms, 5×5×5 k-mesh, spin-polarised, light settings): 11 s on 4 vCPUs (Intel Xeon).", "r²SCAN single point with exchange couplings (14 atoms, 192 k-points, spin-polarised): 4.0 min on 16 vCPUs (Intel Xeon).", "UppASD, classical Heisenberg Monte Carlo temperature scan with the model's ground state (4 spins and 660 couplings per cell, supercells of some thousands of spins): 3.5 min on 2 vCPUs (Intel Xeon).", "Together these used 71 vCPU-minutes."]}}